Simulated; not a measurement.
{"formula": "KLaTe2", "space_group": "R-3m", "property": "point defect", "of": {"defect": "Ni on La's site"}, "method": {"name": "r²SCAN+rVV10 supercell at one k-point, searched from several starting structures in PBEsol, corrected for its size, and set against HSE06's band edges", "program": "VASP 6.6.1, with our DFT code for the band edges and the permittivity, and pydefect 0.10.1 for the correction", "known_error": "Twenty-nine levels of Ti to Cu, nearly all in tetrahedral semiconductors, were 0.2 eV from measured ones on average, but both in gaps of over 3.5 eV were 0.8 too high; formation energies were 0.5 eV off for Schottky and Frenkel pairs, nearly all in halides, and a like calculation of neutral oxygen vacancies was 0.8 eV off."}, "notes": ["Charges from +3 to −3 were calculated, in a supercell of 48 atoms whose images lie 12.7 Å apart. There, at one mean-value k-point, away from Γ, VASP relaxed 37 defect structures with PBEsol, and then, with r²SCAN+rVV10, the best at each charge that the defect held. A relaxation stops, often at its first step in the second functional, once it is predicted to gain under 4 meV more in the first or 8 meV in the second, and that gain is counted. One that runs out of steps may have up to 50 meV left. The size correction (after Kumagai and Oba) uses a static permittivity of 7.5 to 13.7 by axis.", "Only the nearest neighbours are listed, so longer bonds may be left out.", "The remaining notes are on the crystal's structure and ground state.", "The gap in r²SCAN+rVV10 is typically 20 to 30% too narrow, by our tests.", "With spin–orbit coupling a gap in r²SCAN+rVV10 is usually too narrow, so it needn't be nearer the real one than the gap without."], "caution": "Some of these results are doubtful; see the notes after them.", "structure": {"cell": {"a": 4.686, "c": 24.219}, "sites": [["K", "3a", 0, 0, 0], ["La", "3b", 0, 0, 0.5], ["Te", "6c", 0, 0, 0.2402]], "relaxed_in": "r²SCAN+rVV10", "starting_structure": "a measured one from the Crystallography Open Database"}, "values": {"stable_charges": null, "transition_levels": null, "formation_energy_with_fermi_level_at_valence_band_top_eV": null, "formation_energy_with_fermi_level_in_mid_gap_eV": null}, "ground_state": {"method": "r²SCAN+rVV10", "program": "our DFT code", "energy_above_hull_meV_per_atom": 0, "magnetic_order": "none"}, "notes_on_the_results": {"notes": ["The band edges are HSE06's, by our DFT code, 2.2 eV apart. Aligned by the mean electrostatic potential, HSE06's valence-band top lies 0.18 eV below r²SCAN+rVV10's, and its conduction-band bottom 0.11 eV above r²SCAN+rVV10's, whose gap is 1.91 eV with the supercell's settings. These values leave out spin–orbit coupling, which narrows the ground state's gap by 0.25 eV. Unless it is said below, a deep level stays put while those edges move, so its depth changes by that edge's shift.", "The defect's levels aren't settled, since at a charge of −2 and −3 a run didn't finish or didn't settle.", "The study goes on without counting those runs of the defect, so none of the numbers below is settled. As the Fermi level rises through the gap, the defect's charge goes from +1 to 0, then −1, then −2. (+1/0) lies 0.53 eV above the valence-band top and 1.67 eV below the conduction-band bottom. (0/−1) lies 0.76 eV above the valence-band top and 1.45 eV below the conduction-band bottom. (−1/−2) lies 1.57 eV above the valence-band top and 0.63 eV below the conduction-band bottom.", "At a charge of −1, with two unpaired electrons and 80% of the atoms' spin on one Ni, it has 6 Te at 2.91 to 2.98 Å, where La had 6 Te at 3.24 Å. At a charge of −2, with one unpaired electron and 92% of the atoms' spin on one Ni, it has 3 Te at 2.52 to 2.59 Å, where La had 6 Te at 3.24 Å (of which 3 Te are now 4.52 to 4.82 Å away), and lies 1.7 Å off the site. At a charge of 0, with one unpaired electron and 75% of the atoms' spin on one Ni, it has 6 Te at 2.72 to 3.07 Å, where La had 6 Te at 3.24 Å. At a charge of +1, it has 6 Te at 2.72 Å, where La had 6 Te at 3.24 Å.", "Formation energy, not settled: 1.81 eV with the Fermi level in mid-gap (1.62 eV at the valence-band top and 0.08 eV at the conduction-band bottom), under the conditions of growth that favour the defect most, with chemical potentials, counted from the elements at 0 K, of −0.05 eV for Ni and −4.59 eV for La, in equilibrium with solid K₂Te₂ (structure by analogy) and solid NiTe (structure by analogy).", "At a charge of 0 the defect can capture an electron from the conduction-band bottom, which frees 1.45 eV. Its luminescence isn't settled, since its levels aren't, so these numbers are only for information. The atoms then move, by 6.3 amu^½ Å in mass-weighted distance, and give 0.53 eV to phonons, so the emission peaks at 0.92 eV. Of that relaxation, 0.14 eV is the correction for the cell's size, mostly for the ions' polarisation beyond it. The motion and its forces are only those within the cell. By the forces that set off that motion, the phonons' mean energy is 13 meV, and so the Huang–Rhys factor is 42. That makes the band 0.19 eV wide at half its height in the cold, and 0.39 eV at 300 K. The two states' parabolas cross 0.40 eV up, which is the classical barrier to capture without light. Any error in HSE06's gap passes into these energies.", "At a charge of −2 and −3 at least one starting structure didn't settle, or rearranged the whole cell, and is left out. Where Ni has a partly filled d or f shell, its levels are less sure, since r²SCAN misplaces such a shell. Much of the conduction-band bottom lies on La, whose 4f levels r²SCAN+rVV10 misplaces, so the defect's levels are less sure than usual."]}, "run_times": {"this_property": ["Our DFT code, r²SCAN single point, 2 runs (4 atoms): 5 s (64 k-points) and 7 s (256 k-points) on 4 vCPUs (AMD EPYC).", "Our DFT code, r²SCAN single point with band energies, 2 runs (4 atoms, 64 k-points): 5 s (bands at 13 k-points) and 7 s (bands at 48 k-points) on 4 vCPUs (AMD EPYC).", "Our DFT code, HSE06 single point with band energies (4 atoms, 64 k-points, bands at 1 k-point): 24 s on 16 vCPUs (AMD EPYC).", "Our DFT code, r²SCAN single point with band energies (4 atoms, 108 k-points, bands at 4 k-points): 6 s on 4 vCPUs (AMD EPYC).", "Our DFT code, r²SCAN DFPT Γ-point phonons, permittivity and Born charges with their ground state (4 atoms, 108 k-points, further k-points of its own for the field's response): 29 s on 4 vCPUs (AMD EPYC).", "pydefect, finite-size charge corrections, 42 runs: 2 to 4 s each on 4 vCPUs, summing to 1.9 min.", "Its runs, timed or not, include those on the perfect crystal, and any on an element, but not those behind its hull of competing phases."]}}